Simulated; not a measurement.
{"formula": "BaMgO2", "space_group": "Cmcm", "property": "band gap", "method": {"name": "HSE06, without phonons or spin–orbit coupling, but for the values that name the coupling", "program": "dft", "known_error": "In our tests on four oxides of alkali or alkaline-earth metals to which it gave over 4 eV, HSE06 was 1.0 to 1.7 eV narrower than the measured band gap."}, "notes": ["HSE06's band edges were sought on its k-mesh, at points where the ground state's bands lie at or near their edges, and where its own levels pointed to a narrower gap. So a place that symmetry doesn't fix is usually taken from those bands, and is only rough.", "Coordinates of k are in the reciprocal axes of the conventional cell.", "In hindsight, the tests on four oxides probably overstate HSE06's error by about a fifth, since for Li₂O and CaO they set its indirect gap against a measured one that is probably direct. With its direct gaps for those two, HSE06 is about 0.8 to 1.35 eV too narrow."], "caution": "The crystal's structure or ground state is in some doubt; see the notes after the results.", "structure": {"cell": {"a": 3.484, "b": 12.075, "c": 5.985}, "sites": [["Ba", "4c", 0, 0.3717, 0.25], ["Mg", "4c", 0, 0.1039, 0.25], ["O", "4a", 0, 0, 0], ["O", "4c", 0, 0.6887, 0.25]], "relaxed_in": "r²SCAN", "starting_structure": "a calculated one from the Open Quantum Materials Database"}, "values": {"band_gap_eV": 4.68, "gap_type": "indirect", "valence_top_at": "near k = (0.31, 1, 0.03)", "conduction_bottom_at": "zone-boundary point k = (0, 1, 0)", "least_direct_gap_eV": 4.82, "least_direct_gap_at": "zone-boundary point k = (0, 1, 0)", "band_gap_with_spin_orbit_eV": 4.67}, "ground_state": {"method": "r²SCAN", "program": "dft", "energy_above_hull_meV_per_atom": 72, "band_gap_eV": 3.74, "magnetic_order": "none"}, "notes_on_the_results": {"notes": ["The gap with spin–orbit coupling is HSE06's, less the 0.01 eV that the coupling takes from the gap in r²SCAN on this structure.", "The remaining notes are on the crystal's structure and ground state.", "The crystal's relaxation began in space group Pnma with 16 atoms in the primitive cell, and ended within 0.03 Å of the higher symmetry of space group Cmcm.", "Another structure of this formula, one from the Materials Project in space group P3_121, lies 17 meV per atom below the crystal."]}, "run_times": {"this_property": ["HSE06 single point with band energies (8 atoms, 48 k-points, bands at 1 k-point): 12 s on 16 vCPUs (AMD EPYC).", "r²SCAN+SOC single point with band energies (8 atoms, 80 k-points, with a search for the band edges over many further k-points): 11 s on 16 vCPUs (AMD EPYC).", "Together these used 6.1 vCPU-minutes.", "Of these, the runs added for a study of the band edges with spin–orbit coupling (methods run: r²SCAN+SOC) used 2.9 vCPU-minutes.", "A calculation may also rest on runs that weren't added for it."]}}